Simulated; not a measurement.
{"material": "amorphous Sb₅₀Se₅₀", "family": "infrared chalcogenide glasses", "design": {"base": "Se", "second": "Sb", "second_percent": 50, "third": null, "third_percent": 0, "fourth": null, "fourth_percent": 0}, "nominal_atomic_percent": {"Sb": 50.0, "Se": 50.0}, "method": "One cell of this glass, which learned potentials quenched from the melt and DFT then relaxed. One cell's values scatter about the glass's. The melts were cooled under a load, which was chosen to bring six trial glasses near their measured densities. So fast a quench leaves more disorder than a real glass has, and the composition may really crystallise or unmix. VASP then calculated the cells in r²SCAN+rVV10 at one k-point, without spin. A cell counts as relaxed if no force is over 0.15 eV/Å. A learned potential proposes how the ions follow a strain or a field, and directions in which it slides are pinned. That can leave one cell's modulus a fifth too high. The moduli are Voigt's averages, an upper bound. Neighbours are counted within 0.4 Å of the sum of their covalent radii but not across four-membered rings, and their means are over the atoms. The mean bond length averages each kind of bond's median. The formation energy is from the elements' crystals and molecules, whose runs had their own cutoff and k-meshes, with no correction. The electrons' responses are plain r²SCAN's. The spectrum is of independent electrons on a finer mesh, with the empty bands raised by HSE06's shift. Tauc's line is fitted where α is 100,000 to 400,000 per cm. The index is at 1550 nm, from that spectrum alone. The index leaves out the defects' absorption, below the Tauc gap or under 0.25 eV in r²SCAN. A nearly gapless cell's index can be a fifth from the others'.", "check_against_measurements": {"summary": "Against measurements on chalcogenide films and glasses, this method's mean error, and its root-mean-square error in a change, were: density 3% low and 4% (32 cases, and 1 with no value); Young's modulus 14% low and 20% (32 cases); index 7% high and 11% (18 cases); dielectric constant κ 4% high and 24% (8 cases, and 2 with no value); Tauc gap 22% low and 29% (27 cases). Over amorphous materials of all sorts, they were 1% high and 2% for 50 bond lengths, and 1% high and 13% for 53 coordination numbers. Between like materials the Tauc gap did no better than predicting no change. There were too few cases to judge dielectric constant κ. No formation energy or thermal conductivity was compared.", "properties": {"density": {"bar": "met", "least_change_taken_as_resolved": "10%"}, "Young's modulus": {"bar": "missed, with an error in a change of 20%, against a bar of 13% and 44% for predicting no change", "least_change_taken_as_resolved": "22%"}, "refractive index": {"bar": "missed, with an error in a change of 11%, against a bar of 3.5% and 22% for predicting no change", "least_change_taken_as_resolved": "13%"}, "mean bond length": {"bar": "missed, with an error in a change of 2.7% among films, against a bar of 2% and 22% for predicting no change", "least_change_taken_as_resolved": "4%"}, "mean coordination number": {"bar": "missed, with an error in a change of 13% (15% among films), against a bar of 10% and 69% for predicting no change", "least_change_taken_as_resolved": "17%"}}, "failed": {"Tauc gap, between like materials": "an error in a change of 29%, against a bar of 9% and 24% for predicting no change"}}, "atoms_in_the_cell": {"Sb": 50, "Se": 50}, "density_g_per_cm3": 5.54, "youngs_modulus_gpa": 24.354, "mean_coordination": 2.68, "mean_bond_length_angstrom": 2.714, "formation_energy_ev_per_atom": -0.127, "bulk_modulus_gpa": 18.608, "shear_modulus_gpa": 9.499, "failures": [], "structure_from_the_learned_potential": {"cubic_cell_side_angstrom": 14.232, "positions_angstrom": {"Sb": [[1.27, 10.172, 0.136], [13.021, 3.197, 1.159], [9.114, 4.701, 0.768], [8.051, 13.617, 4.004], [0.358, 13.014, 5.732], [11.791, 5.834, 0.884], [13.282, 10.565, 1.874], [9.14, 5.132, 5.167], [13.453, 1.487, 12.369], [13.37, 5.333, 6.092], [4.242, 3.92, 3.484], [2.748, 2.815, 10.677], [4.142, 7.812, 4.956], [4.265, 13.64, 5.465], [11.01, 3.906, 6.978], [3.762, 9.713, 1.513], [0.373, 3.14, 4.616], [1.005, 9.116, 7.166], [7.149, 12.552, 9.554], [11.502, 6.176, 3.924], [9.297, 2.244, 2.228], [12.515, 14.164, 9.154], [3.281, 10.531, 4.24], [11.065, 0.855, 5.883], [9.485, 13.717, 12.85], [6.659, 9.322, 11.816], [10.402, 6.004, 8.901], [9.699, 3.302, 11.756], [0.861, 11.228, 11.72], [2.682, 2.458, 0.26], [3.065, 9.884, 10.41], [13.464, 5.143, 10.316], [9.042, 9.833, 3.012], [6.628, 3.176, 13.312], [2.729, 0.473, 7.606], [11.65, 10.211, 8.866], [6.352, 12.593, 0.092], [2.978, 6.078, 8.653], [0.592, 7.26, 2.473], [5.847, 2.702, 6.749], [8.056, 4.557, 9.689], [9.025, 7.513, 6.818], [6.128, 7.061, 0.578], [2.706, 13.337, 12.389], [13.001, 13.389, 2.377], [6.638, 7.15, 8.451], [11.358, 10.915, 14.005], [2.57, 6.301, 12.513], [10.205, 7.985, 11.772], [6.508, 10.591, 6.08]], "Se": [[11.506, 5.77, 12.313], [4.509, 1.405, 9.257], [5.272, 5.345, 7.094], [13.712, 11.804, 8.669], [12.022, 13.464, 11.861], [1.236, 7.462, 10.551], [0.952, 4.635, 2.37], [3.156, 7.164, 2.075], [12.127, 12.656, 4.785], [11.227, 8.813, 4.112], [4.336, 5.167, 10.799], [9.039, 11.451, 5.146], [10.315, 8.576, 0.116], [10.859, 1.628, 0.195], [12.389, 9.305, 11.195], [13.523, 1.249, 6.731], [6.294, 12.173, 2.736], [4.738, 8.832, 7.384], [4.957, 4.697, 0.394], [12.798, 8.302, 7.446], [0.699, 10.267, 4.794], [6.583, 3.027, 4.231], [1.04, 0.258, 14.176], [1.741, 6.965, 5.889], [1.311, 4.007, 8.6], [4.107, 8.746, 12.539], [0.563, 4.277, 12.424], [8.16, 2.608, 7.964], [1.181, 13.834, 3.442], [10.245, 13.656, 7.904], [7.393, 6.752, 12.575], [2.9, 3.451, 5.688], [7.117, 1.416, 0.886], [11.913, 2.909, 3.491], [8.435, 1.049, 11.113], [0.242, 7.771, 14.105], [8.985, 11.622, 11.163], [4.523, 1.581, 12.748], [6.752, 14.059, 6.315], [7.124, 10.083, 0.015], [10.168, 12.157, 1.783], [3.781, 12.579, 0.531], [11.901, 2.788, 10.248], [0.859, 0.692, 10.482], [7.046, 8.525, 4.587], [7.829, 10.337, 8.348], [7.928, 6.391, 2.334], [3.71, 1.606, 2.414], [3.566, 12.212, 7.564], [5.166, 11.779, 11.176]]}}, "structure_relaxed_by_dft": {"cubic_cell_side_angstrom": 14.436, "positions_angstrom": {"Sb": [[1.685, 10.182, 0.208], [13.11, 3.16, 1.101], [9.233, 5.006, 0.616], [8.083, 13.712, 3.93], [0.302, 13.254, 5.766], [11.976, 5.931, 0.991], [13.781, 10.55, 1.91], [9.067, 5.257, 5.193], [13.709, 1.463, 12.543], [13.294, 5.448, 6.167], [4.473, 3.918, 3.592], [2.617, 2.883, 10.8], [4.304, 7.767, 5.484], [4.301, 13.878, 5.555], [10.913, 3.775, 6.865], [4.094, 9.5, 2.012], [0.295, 3.384, 4.632], [0.961, 9.388, 7.346], [7.494, 12.756, 9.726], [11.515, 6.26, 3.983], [9.279, 2.538, 2.137], [12.482, 14.434, 9.077], [3.694, 10.491, 4.66], [11.09, 1.019, 5.719], [9.803, 13.857, 13.029], [6.729, 9.593, 11.911], [10.526, 6.177, 9.061], [9.956, 3.346, 11.969], [0.738, 11.279, 12.007], [2.774, 2.453, 0.304], [2.843, 9.939, 10.647], [13.369, 5.267, 10.514], [9.366, 9.675, 2.619], [6.433, 3.318, 13.432], [2.745, 0.573, 7.745], [11.761, 10.561, 8.735], [6.256, 12.762, 0.009], [3.031, 6.102, 8.76], [0.599, 7.274, 2.55], [5.942, 2.749, 7.007], [8.232, 4.601, 9.978], [9.091, 7.636, 6.901], [6.109, 7.305, 0.403], [2.64, 13.416, 12.452], [13.258, 13.35, 2.424], [6.843, 7.208, 8.721], [11.75, 10.785, 14.294], [2.626, 6.349, 12.626], [10.274, 8.015, 11.34], [6.809, 10.827, 6.221]], "Se": [[11.726, 6.119, 12.489], [4.482, 1.478, 9.425], [5.489, 5.359, 7.358], [13.806, 12.157, 8.659], [12.316, 13.646, 12.208], [1.372, 7.665, 10.581], [0.937, 4.617, 2.342], [3.183, 7.117, 2.563], [12.429, 12.606, 4.819], [11.323, 8.87, 4.187], [4.348, 5.126, 10.982], [9.104, 11.595, 5.027], [10.46, 8.595, 0.344], [10.974, 1.619, 0.359], [12.52, 9.355, 10.933], [13.494, 1.242, 6.795], [6.153, 12.503, 2.71], [4.846, 8.79, 7.904], [4.78, 4.91, 0.27], [12.907, 8.762, 7.212], [1.082, 10.433, 4.894], [6.717, 2.875, 4.465], [1.123, 0.271, 14.279], [1.689, 7.114, 6.336], [1.364, 4.014, 8.729], [4.264, 8.865, 12.681], [0.553, 4.491, 12.596], [8.313, 2.693, 8.19], [1.099, 14.181, 3.469], [10.261, 13.971, 7.806], [7.508, 6.918, 12.703], [3.049, 3.702, 5.726], [7.11, 1.722, 0.953], [12.2, 2.99, 3.57], [8.85, 1.068, 11.27], [0.408, 7.803, 14.427], [9.358, 11.833, 11.296], [4.551, 1.502, 12.985], [6.824, 14.183, 6.274], [7.255, 10.317, 14.362], [10.418, 12.022, 1.832], [3.696, 12.558, 0.379], [12.085, 2.943, 10.405], [0.764, 0.732, 10.516], [6.99, 8.63, 4.892], [8.071, 10.463, 8.531], [7.888, 6.53, 2.234], [3.805, 1.612, 2.478], [3.611, 12.538, 7.675], [5.507, 12.082, 11.354]]}}, "run_times": ["melt and quench on a learned NEP in LAMMPS, and an anneal on PET-MAD-S 1.6, 6 runs (100 atoms): 675 to 1,226 s each on 4 vCPUs (AMD EPYC, Intel Xeon).", "r²SCAN+rVV10 relaxation in VASP, 5 runs (100 atoms): 433 to 1,209 s each on 16 vCPUs (AMD EPYC, Intel Xeon).", "r²SCAN response to a field in VASP, 2 runs (100 atoms): 1,464 to 2,997 s each on 16 vCPUs (AMD EPYC, Intel Xeon).", "r²SCAN+rVV10 force constants in VASP, 2 runs (100 atoms): 423 to 739 s each on 16 vCPUs (AMD EPYC, Intel Xeon).", "r²SCAN+rVV10 elastic constants in VASP, 5 runs (100 atoms): 713 to 1,429 s each on 16 vCPUs (AMD EPYC, Intel Xeon).", "HSE06 levels in VASP, 3 runs (100 atoms): 148 to 236 s each on 16 vCPUs (AMD EPYC, Intel Xeon).", "r²SCAN optical spectrum in VASP, 3 runs (100 atoms): 549 to 749 s each on 16 vCPUs (AMD EPYC, Intel Xeon).", "r²SCAN response to a field in VASP, with no result: 5,948 s on 16 vCPUs (AMD EPYC)."]}